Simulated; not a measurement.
{"formula": "Y2Te4SO14", "space_group": "P-1", "property": "elastic stiffness", "method": {"name": "r²SCAN, from the stresses under strains of about 1% with the atoms relaxed, at 0 K", "program": "dft", "known_error": "In our tests of r²SCAN on semiconductors and insulators without moments, the bulk modulus was typically 6% from the measured one (167 crystals), and the shear modulus 4%, mostly too high (57)."}, "notes": ["The constants are the independent ones, in Voigt's notation, with x along a and y in the plane of a and b.", "The first three moduli are a polycrystal's, as Hill's means of Reuss's and Voigt's bounds, and they give the sound speeds and the Debye temperature. The hydrostatic bulk modulus is a single crystal's, in the limit of zero pressure. The minimum conductivity is Cahill's estimate of what vibrations alone would carry in the same solid fully disordered, at high temperature, and isn't the crystal's.", "An elastically stable crystal can still have unstable vibrations.", "The values leave out spin–orbit coupling.", "The remaining notes are on the crystal's structure and ground state.", "The gap in r²SCAN is typically 20 to 30% too narrow, by our tests."], "structure": {"cell": {"a": 6.834, "b": 9.37, "c": 9.928, "alpha": 90.16, "beta": 72.75, "gamma": 88.7}, "sites": [["Y", "2i", 0.1302, 0.1963, 0.4204], ["Y", "2i", 0.2535, 0.9787, 0.7196], ["Te", "2i", 0.1251, 0.2525, 0.0432], ["Te", "2i", 0.265, 0.897, 0.2145], ["Te", "2i", 0.4274, 0.6364, 0.8576], ["Te", "2i", 0.4435, 0.6958, 0.4586], ["S", "2i", 0.0195, 0.4534, 0.7155], ["O", "2i", 0.0224, 0.9242, 0.3673], ["O", "2i", 0.0256, 0.3797, 0.5827], ["O", "2i", 0.084, 0.4041, 0.2814], ["O", "2i", 0.0842, 0.1225, 0.1941], ["O", "2i", 0.0936, 0.6276, 0.1603], ["O", "2i", 0.1786, 0.114, 0.9047], ["O", "2i", 0.2216, 0.8098, 0.563], ["O", "2i", 0.2262, 0.7815, 0.8811], ["O", "2i", 0.233, 0.4756, 0.7182], ["O", "2i", 0.359, 0.1643, 0.562], ["O", "2i", 0.3942, 0.7342, 0.2794], ["O", "2i", 0.4049, 0.0278, 0.2927], ["O", "2i", 0.4224, 0.2544, 0.0443], ["O", "2i", 0.4382, 0.3177, 0.329]], "relaxed_in": "r²SCAN", "starting_structure": "a calculated one from the Open Quantum Materials Database"}, "values": {"bulk_modulus_GPa": 53.3, "shear_modulus_GPa": 27.7, "young_modulus_GPa": 70.9, "poisson_ratio": 0.28, "elastically_stable": true, "elastic_constants_GPa": {"C11": 160, "C12": 27.3, "C13": 21.4, "C22": 72.2, "C23": 42.9, "C33": 92.0, "C44": 32.0, "C55": 23.1, "C66": 20.6, "C14": 0.2, "C15": 4.1, "C16": 3.4, "C24": 7.2, "C25": 4.1, "C26": -0.3, "C34": 15.4, "C35": 5.4, "C36": 5.1, "C45": -1.1, "C46": 1.9, "C56": -0.3}, "density_g_per_cm3": 5.17, "hydrostatic_bulk_modulus_GPa": 50.2, "bulk_modulus_bounds_GPa": [50.2, 56.4], "shear_modulus_bounds_GPa": [24.8, 30.7], "universal_anisotropy_index": 1.3, "bulk_over_shear_modulus": 1.92, "young_moduli_along_x_y_z_GPa": [148, 49.8, 60.8], "linear_compressibilities_along_x_y_z_per_TPa": [3.93, 8.96, 7.04], "longitudinal_sound_speed_km_per_s": 4.18, "transverse_sound_speed_km_per_s": 2.32, "mean_sound_speed_km_per_s": 2.58, "debye_temperature_K": 315, "minimum_lattice_thermal_conductivity_W_per_m_K": 0.83}, "ground_state": {"method": "r²SCAN", "program": "dft", "energy_above_hull_meV_per_atom": 0, "magnetic_order": "none"}, "run_times": {"this_property": ["r²SCAN relaxation in a fixed cell for the elastic constants, 13 runs (42 atoms, 40 k-points): from 32 s (3 steps) to 2.9 min (9 steps) on 16 vCPUs, summing to 19 min."]}}